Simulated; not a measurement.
{"formula": "ScFe4Ru", "space_group": "F-43m", "property": "Bader charges", "method": {"name": "r²SCAN, with Bader's analysis of the density", "program": "our DFT code", "known_error": "In our tests on over 100 crystals, our DFT code's and VASP's mean charges of an element differed by 0.01 e in the median, and by about 0.3 e at most, in perchlorates, where our DFT code's match a calculation with all the electrons."}, "notes": ["A Bader charge is not an oxidation state: in a salt it's usually smaller, and in an alloy it also counts how the atoms share the space.", "Our own script averages the atoms' charges, and gives any maximum of the density on a bond between two like atoms of a non-metal or metalloid to those atoms.", "Electrons between the atoms, as in an electride, count as an atom's unless the density has a maximum there.", "The remaining notes are on the crystal's structure and ground state.", "r²SCAN puts the magnetic metals Cr, Fe and Co too low in energy beside many of their compounds, so one that has been made can seem unstable, most of all where that element is among its competing phases.", "r²SCAN can give a metal moments that are too large, or that the real one lacks, and can choose the wrong order."], "caution": "The crystal's structure or ground state is in some doubt; see the notes after the results.", "values": {"mean_charges_e": {"Sc": 1.57, "Fe": -0.19, "Ru": -0.82}, "mean_basin_volumes_Å3": {"Sc": 10.0, "Fe": 13.0, "Ru": 19.9}}, "structure": {"cell": {"a": 6.89}, "sites": [["Sc", "4a", 0, 0, 0], ["Fe", "16e", 0.6251, 0.6251, 0.6251], ["Ru", "4c", 0.25, 0.25, 0.25]], "relaxed_in": "r²SCAN", "starting_structure": "a calculated one from the Alexandria database"}, "ground_state": {"method": "r²SCAN", "program": "our DFT code", "energy_above_hull_meV_per_atom": 88, "magnetic_order": "ferromagnetic"}, "notes_on_the_results": {"notes": ["The remaining notes are on the crystal's structure and ground state.", "The ground state leaves out spin–orbit coupling, which is strong on Ru, and can change or remove the moments, and with them the order and any gap."]}, "run_times": {"this_property": ["Our DFT code, r²SCAN single point with Bader charges (6 atoms, 10×10×10 k-mesh, spin-polarised): 51 s on 4 vCPUs (Intel Xeon)."]}}